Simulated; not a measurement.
{"film": "amorphous In–Ga–Zn oxide (In:Ga:Zn = 1:3:2)", "defect": "one added F", "series": "Added F atoms in amorphous In–Ga–Zn oxide (In:Ga:Zn = 1:3:2), from site to site", "method": "Plane-wave PAW DFT in our DFT code, at the one k-point (¼, ¼, ¼) and at the film's own fixed lattice. r²SCAN found the structures, with the middle of a smooth cutoff at 330 eV in the searches and then at 540 eV. HSE06, DD-PBE0 and HISS are single points at those structures, at 510 eV. DD-PBE0 has 1/ε∞ = 0.294 of exact exchange, by the film's calculated ε∞, and HISS is a double range-separated hybrid. An even number of electrons was relaxed without spin, and then tested for a lower magnetic state in r²SCAN, but not in the hybrids. \"HSE06, relaxed\" is no single point, but has each structure converged again in HSE06. At each charge DFT relaxed starting structures about the site. Where a first round of those gave a form of the wanted sort, with an even number of electrons, a learned potential proposed more. The lowest form of that sort was taken, which needn't be the lowest in the cell. Where hops were searched, it then settled, step by step, into any lower minimum that it reaches with its charge kept, either over less than 0.2 eV or, if that minimum is no hop away, by a way no higher than its lowest hop. The film wasn't annealed about it. Only the ion F⁻ was searched, between the film's atoms or in the place of an O that it pushes out. The first starts lay within about 3.5 Å of the chosen O, and were followed wherever they relaxed to. A formation energy has the Fermi level at the same method's conduction edge, counts F from ½F₂ at rest, and has Kumagai and Oba's correction for a charge's images. The edges are from a 2×2×2 mesh through Γ. Electrons that spread over more than a quarter of the atoms are the band's, and give no value. Atoms' charges and spins, lengths and harmonic wavenumbers are r²SCAN's, the last with all but the defect's own atoms held. A free energy adds the ideal gases, those atoms' modes and an O₂'s spin states, less the chosen O's three modes for each O of the film that those atoms include or replace, and no other change in the film's vibrations or edges. To see whether the glass itself had relaxed, each of r²SCAN's forms was undone and relaxed, which can miss a gain. A form one hop away wasn't, and may include one. It's the end of a hop that was recorded, and others may end lower. In, Ga and Zn count as bonded to O, F or N within 2.65, 2.35 and 2.5 Å, and to Cl within 0.35 more. Two anions are bonded within 2.1 Å, or 2.3 with Cl. A metal's count of O leaves out an added O₂. Its bond to O is broken or made if it passes that length by 0.15 Å on both sides. Coordinates are in Å from the middle of the defect's anions, or from the O that has most of a lone hole, as are a form's distances to the chosen site and to other forms. The film's change leaves out any atom that is added or taken out, with its bonds.", "film's_making": "The film is modelled by 8 cubic, periodic and stoichiometric cells of 168 atoms, with no surface and no hydrogen of their own. A learned potential cooled each from a melt, at 10 K/ps from 1,900 to 700 K, at no pressure. r²SCAN relaxed the cells to zero pressure, though a cube keeps a shear stress of about 1 GPa, and aged them: it put a vacancy (neutral, and +2) or a proton at each O, or a hydride beside each metal atom, relaxed, undid that and relaxed again, and kept any form that was over 0.04 eV lower with no O–O or metal–metal bond. A wider search can still find lower ones. A sputtered or ALD film isn't made so, and its structure may differ.", "known_errors": "At 30 sites of ten such defects in three compositions, r²SCAN's search was repeated with up to twice the starts and other random shakes. Of their 55 forms, 51 kept their energy within 0.05 eV. The other four differed by 0.3 to 0.5 eV (20 to 35% of r²SCAN's mean gap), two each way, so a search can miss a lower form. In cells four times as large, relaxed again in r²SCAN at the lower cutoff and with no new search, 55 formation energies moved by 0.13 eV, and 39 levels by 0.12 (root mean squares; both about 9% of that gap). Those of charged added O, of two holes and of two trapped electrons moved by up to 0.5. At the same structures, 16 r²SCAN levels differed in VASP by 0.04 eV, and 47 formation energies by 0.08 (root mean squares; 3 and 6% of that gap).", "lab_check": "No energy or level of this defect in an amorphous film was compared with a measurement, so those and their trends with composition are unchecked. In crystals, the enthalpies of making ZnF₂ and GaF₃ from their metals' oxides and F₂, with O₂ given off, were compared with measured ones, at 298 K and with r²SCAN's harmonic modes. HSE06's were 2.5% off (0.05 eV for each F; a root mean square), within our bar of 0.2 eV, r²SCAN's and DD-PBE0's 3%, and HISS's 6%. HSE06's gap of amorphous InGaZnO₄ is 21% under measured ones, and DD-PBE0's and HISS's are 8 to 9% over.", "cell": {"atoms": "In12 Ga36 Zn24 O96", "side_Å": 12.78, "film's_density_g/cm³": 5.48}, "site": "cell 3, site 142, an O that was chosen at random, apart from its cell's others", "cell's_gap_eV": {"r²SCAN": 1.78, "HSE06": 2.94, "DD-PBE0": 4.08, "HISS": 3.87, "HSE06, relaxed": 3.0}, "calculated_static_permittivity_in_the_correction": 11.3, "charges": [{"charge": "−1", "starting_structures": "45", "it_is": "a fluoride ion", "its_anions": [{"atom": "F", "its_metals_(and_how_many_O_each_has)": "Ga at 2.00 Å (5 O), In at 2.24 Å (5 O)", "Bader_charge_e": -0.8}], "from_the_chosen_site_Å": 4.7, "film's_change": {"furthest_move": "O by 0.76 Å", "move_over_0.5_Å": "1 O", "bonds_broken": "1 In–O", "bonds_made": "1 Ga–O and 1 Zn–O"}, "atoms_within_3.5_Å_xyz": "F 0.00 0.00 0.00; Ga 1.91 0.13 -0.59; In 0.06 -1.85 1.26; O 2.11 -1.27 0.69; O -0.95 1.15 -2.34; O 1.34 -1.22 -2.12; Ga -0.23 -0.50 -2.77; Zn -0.26 2.54 -1.25; O 1.66 1.75 -1.53; O 2.24 1.52 1.01; O -0.41 -2.85 -0.66; O -2.96 0.56 0.77; O -0.79 1.96 2.29; O -2.06 -1.95 1.58; Ga 0.95 2.50 1.96; O 0.26 -1.14 3.23; Ga -2.33 2.21 1.35", "its_own_atoms'_wavenumbers_cm⁻¹": [351, 289, 188], "formation_energy_eV": {"r²SCAN": -3.6, "HSE06": -3.6, "DD-PBE0": -4.12, "HISS": -4.18, "HSE06, relaxed": -3.63}, "of_which_the_images'_correction_in_r²SCAN_eV": 0.11, "to_add_for_a_free_energy_eV": {"against": "1 bar of F₂", "100 °C": 0.32, "250 °C": 0.44}}], "notes": ["At charge −1, this is the form into which it settled while its hops were searched, 0.06 eV under the first search's lowest in r²SCAN."], "note_on_the_runs": "A run of rough relaxations has up to four, with the time of all and the steps of the longest.", "run_times": ["rough r²SCAN relaxations of a search, in our DFT code, 14 runs (168 to 169 atoms): 104 to 667 s each on 4 vCPUs (AMD EPYC).", "relaxations with a learned potential, and not DFT (169 atoms): 7 s on one shared H100.", "r²SCAN relaxation and single point, in our DFT code, 3 runs (168 to 169 atoms): 183 to 656 s each on 8 vCPUs (AMD EPYC, Intel Xeon).", "single points in HSE06, DD-PBE0, HISS, with the search for lower states, in our DFT code, 2 runs (169 atoms): 44 to 53 s each on one H100.", "HSE06 relaxation and single point, in our DFT code, 2 runs (169 atoms): 22 to 24 s each on one H100.", "r²SCAN force constants by finite differences, in our DFT code, 3 runs (168 to 169 atoms): 187 to 247 s each on 8 vCPUs (AMD EPYC).", "the molecule F₂ in each method, with its modes, in our DFT code (2 atoms): 341 s on 8 vCPUs (Intel Xeon).", "rough r²SCAN relaxations of a search, in our DFT code (168 atoms): 55 s on 8 vCPUs (AMD EPYC).", "single points in HSE06, DD-PBE0, HISS, with the search for lower states, in our DFT code (168 atoms): 39 s on one H200.", "HSE06 relaxation and single point, in our DFT code (168 atoms): 19 s on one H200.", "single points in r²SCAN, HSE06, DD-PBE0, HISS, with the search for lower states, in our DFT code (168 atoms): 130 s on one H200.", "single points in HSE06, with the search for lower states, in our DFT code (168 atoms): 36 s on one H200."]}